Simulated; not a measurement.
{"formula": "Zr2SnC", "space_group": "P6_3/mmc", "property": "optical response and colour of a metal", "method": {"name": "r²SCAN", "program": "dft", "known_error": "In our tests on 21 metals, its reflectance near 633 nm missed the measured one by 4 percentage points in the median, but by 19 to 28 in copper, TiN and AuAl₂, and in an earlier test by 38 in VN."}, "notes": ["The spectrum is that of independent particles, without local fields or spin–orbit coupling. The free electrons' damping isn't calculated, but taken as 0.1 eV. The transitions between bands are smeared by 0.1 eV, and their lifetimes, which would smooth peaks and dips, are left out.", "A reflectance is a flat surface's at normal incidence, and the colour is that of its mirror reflection in daylight. They and ε are means over polarisations. The film is free-standing and has that mean ε, and the sunlight is AM1.5G. The sphere is far smaller than the wavelength, and a value for a range is a mean over photon energy.", "The lowest plasmon is taken as the first energy at which ε₁ rises through zero with an ε₂ under 2, or under 5 if that zero is sharp. The strongest peak of energy loss can lie far higher. Over 8 eV ε₁ often grazes zero, so the plasmon can be many eV wide, and another zero could have counted. Its energy hasn't been tested against measurement."], "values": {"unscreened_plasma_energy_of_free_electrons_eV": 4.89, "least_unscreened_plasma_energy_over_polarisations_eV": 3.64, "polarisation_of_plasmon_and_onset": "across c", "lowest_plasmon_eV": 16.25, "interband_onset_eV": null, "reflectance_percent": {"450 nm": 50, "550 nm": 48, "633 nm": 47, "650 nm": 47}, "permittivity_at_633_nm": {"ε1": 4.4, "ε2": 16}, "interband_ε2": {"0.5 eV": 22, "0.75 eV": 29, "1 eV": 23, "1.25 eV": 17, "1.5 eV": 17, "2 eV": 16, "3 eV": 14, "5 eV": 10}, "colour_CIELAB": {"L*": 75, "a*": -1, "b*": -2, "C*": 2}, "sunlight_absorbed_by_an_opaque_piece_percent": 47, "daylight_through_a_10_nm_film_percent": 26, "width_of_hyperbolic_range_eV": 0.0, "absorption_of_a_small_sphere_in_water_um2_per_um3": {"400 to 700 nm": 14, "700 to 1350 nm": 6.7}, "mean_interband_ε2_from_800_to_2500_nm": 22}, "structure": {"cell": {"a": 3.375, "c": 14.659}, "sites": [["Zr", "4f", "1/3", "2/3", 0.5851], ["Sn", "2c", "1/3", "2/3", 0.25], ["C", "2a", 0, 0, 0]], "relaxed_in": "r²SCAN", "starting_structure": "a calculated one from the Materials Project"}, "ground_state": {"method": "r²SCAN", "program": "dft", "energy_above_hull_meV_per_atom": 0, "magnetic_order": "none"}, "notes_on_the_results": {"notes": ["The free electrons' plasma energy is 4.89 eV (5.4 across c and 3.6 along c). The plasmon is given for light polarised across c, where the crystal conducts best. That polarisation's ε₁ first rises through zero at 1.44 eV, but with an ε₂ of 21 that is too damped to count as a plasmon. The lowest zero that is sharp, or has little loss, is the plasmon at 16.25 eV.", "Up to 8 eV, the mean ε₂ of the transitions between bands has a local peak of 29 at 0.8 eV. For light polarised across c, the ε₂ of the transitions between bands is already over 1 at 0.3 eV, the lowest energy that is looked at, so no onset is given. A clear window, in which it stays under 1 just above the plasmon, is looked for only where the plasmon lies under 5 eV.", "At 633 nm, by axis, ε is 1.9 + 18i across c and 9.3 + 12i along c. Depending on the polarisation, it reflects 51% across c and 39% along c, a contrast of 11 points by the unrounded values.", "The absorption of a small sphere of it in water has no strong, clear peak between 0.5 and 5 eV, but rises to 51 μm² per μm³ by 5 eV. The sphere's plasmon needs ε₁ near −3.5 and a small ε₂.", "From 3.89 eV to 5.20 eV, ε₁ is negative for one polarisation and positive for another, and that is the widest of several such stretches. But to count as hyperbolic it has to be larger in size than ε₂ in both, and no such range is 0.05 eV wide. Within that stretch it comes nearest at 4.67 eV, where ε is −1.8 + 11i across c and 2.6 + 16i along c."]}, "run_times": {"this_property": ["r²SCAN single point with independent-particle optics (8 atoms, 507 k-points, 63 empty bands): 6.0 min on 4 vCPUs (AMD EPYC)."]}}